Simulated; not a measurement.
{"formula": "Cs2Au2TiTe4", "space_group": "C222", "property": "phonon spectrum", "method": {"name": "harmonic phonons by finite displacements in r²SCAN+rVV10", "program": "The DFT code for the forces and phonopy 4.13 for the interpolation, with our own scripts for the force constants and sums", "known_error": "In our tests of r²SCAN on insulators without moments, the highest optical frequency at Γ, without any longitudinal shift, was typically 1.3% from the measured one (91 crystals) and the entropy at 298 K 1.2% (62), with nine in ten within about 6 and 4%, but one soft polar mode was 30% too low."}, "notes": ["The force constants are from frozen waves at 6 distinct wavevectors, on a superlattice that is at least 12 Å across.", "The LO–TO splitting is from Born charges and ε∞ found by perturbation theory with r²SCAN.", "The optical frequencies at Γ are without the shift of the longitudinal modes.", "The sums over the modes are given whether or not the crystal survives to each temperature, and leave out anharmonicity and thermal expansion.", "An instability between the calculated wavevectors could be missed, as could a weak one to a uniform strain.", "The Debye temperature is that of a Debye spectrum with the same mean frequency, and can lie far from the usual one, which rests on the sound waves.", "The dispersion's lines are in the reciprocal axes of the conventional cell, and run from Γ up to the wave that doubles the primitive cell. A point with * is interpolated, which is least sure for the lowest branches, and can make a real mode imaginary. At ζ = 0 the longitudinal modes have their shift for that direction.", "Wavevectors q are in the reciprocal axes of the conventional cell. After ≡ comes the shortest equivalent one.", "The values leave out spin–orbit coupling.", "The remaining notes are on the crystal's structure and ground state.", "Without spin–orbit coupling, a narrow gap in r²SCAN+rVV10 of a compound of Sb, Te, Hg or Tl can be too wide as well as too narrow."], "values": {"has_imaginary_modes": false, "highest_frequency_cm-1": 280, "optical_frequencies_at_gamma_cm-1": [26, 41, 45, 48, 52, 54, 57, 60, 67, 69, 71, 77, 97, 100, 106, 112, 133, 133, 136, 139, 156, 267, 270, 273], "highest_longitudinal_frequency_at_gamma_cm-1": 275, "frequencies_at_zone_boundary_cm-1": {"q = (0, 0, 1/2)": [23, 25, 27, 34, 41, 44, 44, 52, 59, 60, 64, 65, 70, 70, 77, 97, 102, 105, 114, 129, 133, 136, 141, 160, 270, 274, 275], "q = (1/2, 1/2, 1/2)": [26, 28, 28, 40, 42, 44, 46, 48, 56, 56, 65, 66, 69, 71, 79, 96, 107, 111, 112, 122, 134, 137, 139, 162, 277, 277, 280], "q = (1, 0, 0) ≡ (0, 1, 0)": [26, 26, 27, 36, 36, 42, 48, 51, 56, 57, 60, 66, 67, 68, 79, 99, 101, 109, 110, 133, 133, 137, 139, 156, 266, 270, 276], "q = (1/2, 1/2, 0)": [28, 28, 31, 34, 40, 42, 47, 49, 55, 58, 63, 66, 68, 74, 77, 98, 101, 110, 111, 129, 135, 136, 138, 160, 271, 273, 275], "q = (1, 0, 1/2) ≡ (0, 1, 1/2)": [29, 30, 34, 37, 38, 39, 42, 54, 58, 61, 62, 65, 65, 74, 76, 98, 104, 108, 111, 129, 133, 136, 141, 158, 270, 273, 275]}, "dispersion_cm-1": {"(ζ, 0, 0)": {"ζ = 0": [0, 0, 0, 26, 42, 45, 48, 52, 54, 57, 60, 67, 69, 76, 77, 97, 100, 108, 112, 133, 133, 136, 139, 157, 270, 273, 273], "ζ = 1/2*": [25, 29, 33, 35, 39, 44, 45, 50, 55, 58, 65, 65, 67, 75, 77, 98, 101, 110, 111, 130, 135, 135, 138, 160, 271, 273, 274], "ζ = 1": [26, 26, 27, 36, 36, 42, 48, 51, 56, 57, 60, 66, 67, 68, 79, 99, 101, 109, 110, 133, 133, 137, 139, 156, 266, 270, 276]}, "(0, ζ, 0)": {"ζ = 0": [0, 0, 0, 26, 41, 45, 48, 54, 54, 57, 60, 69, 70, 71, 80, 100, 104, 106, 112, 133, 133, 136, 139, 157, 267, 270, 275], "ζ = 1/2*": [17, 17, 24, 27, 39, 44, 48, 53, 54, 57, 61, 68, 69, 70, 80, 100, 103, 107, 111, 133, 133, 136, 139, 156, 268, 269, 276], "ζ = 1": [26, 26, 27, 36, 36, 42, 48, 51, 56, 57, 60, 66, 67, 68, 79, 99, 101, 109, 110, 133, 133, 137, 139, 156, 266, 270, 276]}, "(0, 0, ζ)": {"ζ = 0": [0, 0, 0, 26, 41, 45, 48, 52, 54, 57, 60, 67, 71, 75, 77, 97, 100, 106, 114, 133, 134, 136, 139, 157, 267, 273, 275], "ζ = 1/4*": [16, 19, 26, 33, 37, 44, 47, 51, 52, 58, 64, 65, 71, 74, 77, 99, 99, 106, 114, 130, 133, 138, 139, 158, 268, 274, 275], "ζ = 1/2": [23, 25, 27, 34, 41, 44, 44, 52, 59, 60, 64, 65, 70, 70, 77, 97, 102, 105, 114, 129, 133, 136, 141, 160, 270, 274, 275]}}, "density_of_states": {"bin_width_cm-1": 20, "percent_of_modes": [1, 17, 19, 19, 4, 11, 14, 3, 1, 0, 0, 0, 0, 11]}, "mean_frequency_cm-1": 100, "mean_frequency_by_element_cm-1": {"Cs": 56, "Au": 60, "Ti": 241, "Te": 106}, "debye_temperature_of_the_mean_frequency_K": 191, "widest_gap_cm-1": 104, "branch_groups": [{"branches": 15, "range_cm-1": [0, 80], "kinetic_energy_percent": {"Cs": 39, "Au": 30, "Te": 28}}, {"branches": 4, "range_cm-1": [96, 114], "kinetic_energy_percent": {"Te": 73, "Au": 21}}, {"branches": 4, "range_cm-1": [122, 141], "kinetic_energy_percent": {"Te": 85, "Au": 14}}, {"branches": 1, "range_cm-1": [156, 162], "kinetic_energy_percent": {"Te": 95}}, {"branches": 3, "range_cm-1": [266, 280], "kinetic_energy_percent": {"Ti": 83, "Te": 16}}], "zero_point_energy_meV_per_atom": 18.5, "vibrational_free_energy_meV_per_atom": {"50 K": 16, "100 K": 6, "200 K": -28, "298 K": -73, "600 K": -258, "1000 K": -563}, "vibrational_entropy_J_per_K_mol_atoms": {"50 K": 12.1, "100 K": 24.5, "200 K": 39.9, "298 K": 49.4, "600 K": 66.6, "1000 K": 79.3}, "isochoric_heat_capacity_J_per_K_mol_atoms": {"50 K": 14.8, "100 K": 20.5, "200 K": 23.5, "298 K": 24.2, "600 K": 24.8, "1000 K": 24.9}, "isochoric_specific_heat_at_298_K_J_per_g_K": 0.179, "mean_on_site_force_constant_N_per_m": {"Cs": 27, "Au": 57, "Ti": 179, "Te": 105}, "rms_displacement_along_one_axis_at_298_K_Å": {"Cs": 0.155, "Au": 0.157, "Ti": 0.107, "Te": 0.127}, "rms_displacement_along_one_axis_at_0_K_Å": {"Cs": 0.05, "Au": 0.044, "Ti": 0.045, "Te": 0.042}, "rms_displacement_by_axis_at_298_K_Å": {"Cs": {"a": 0.153, "b": 0.165, "c": 0.145}, "Au": {"a": 0.143, "b": 0.183, "c": 0.142}, "Ti": {"a": 0.105, "b": 0.11, "c": 0.105}, "Te": {"a": 0.124, "b": 0.131, "c": 0.125}}}, "structure": {"cell": {"a": 6.373, "b": 15.081, "c": 6.364}, "sites": [["Cs", "4k", 0.25, 0.25, 0.2618], ["Au", "2a", 0, 0, 0], ["Au", "2c", 0.5, 0, 0.5], ["Ti", "2b", 0, 0.5, 0], ["Te", "8l", 0.238, 0.396, 0.7633]], "relaxed_in": "r²SCAN+rVV10", "starting_structure": "a calculated one from the Open Quantum Materials Database"}, "ground_state": {"method": "r²SCAN+rVV10", "program": "dft", "energy_above_hull_meV_per_atom": 0, "magnetic_order": "none"}, "notes_on_the_results": {"notes": ["The zone's boundary is listed only where a wave doubles the cell. The softest mode there has 47% of its kinetic energy on Te, 28% on Cs and 21% on Au, and moves the atoms mostly along a."]}, "run_times": {"this_property": ["r²SCAN+rVV10 single point, 68 runs: from 14 s (9 atoms, 256 k-points) to 2.5 min (18 atoms, 128 k-points) on 16 vCPUs, summing to 61 min.", "r²SCAN DFPT permittivity and Born charges with their ground state (9 atoms, 72 k-points, further k-points of its own for the field's response): 34 s on 16 vCPUs (AMD EPYC).", "phonopy, phonon spectrum and thermal properties from given force constants (9 atoms): 3 s on 4 vCPUs (AMD EPYC).", "phonopy, phonon density of states from given force constants (9 atoms): 2 s on 4 vCPUs (AMD EPYC).", "phonopy, phonon dispersion from given force constants (9 atoms): 2 s on 4 vCPUs (AMD EPYC).", "Together these used 16 vCPU-hours."]}}